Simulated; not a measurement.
{"formula": "Mn3CoB4", "space_group": "Pm", "property": "magnetocrystalline anisotropy and orbital moments", "method": {"name": "r²SCAN with spin–orbit coupling, in the projected form, by second variation, summed by tetrahedra, without the spins' canting", "program": "dft", "known_error": "On 20 ferromagnetic metals in our tests, given their measured structures and orders, it had the measured easy direction for 16 and the anisotropy constant within a factor of two for 10, but another order can reverse its sign. r²SCAN has no unique form for spins that can tilt. On 60 random magnets with small cells, in the DFT code but with smearing, older PAW data and coarser k-meshes, the spin–orbit part in its multicollinear form, which we trust less, differed from the projected form's by a median of 21%, and had the other sign for 6."}, "notes": ["The anisotropy field is 2K/M, the magnetic hardness is √(K/μ₀M²), and the bound on the energy product is for a coercivity as large as that field.", "The anisotropy is for 0 K, and includes the dipolar energy. We haven't tested the orbital moments against measurements.", "An element's sites are numbered as they come in the structure.", "The remaining notes are on the crystal's structure and ground state.", "r²SCAN puts the magnetic metals Cr, Fe and Co too low in energy beside many of their compounds, so one that has been made can seem unstable, most of all where that element is among its competing phases.", "r²SCAN can give a metal moments that are too large, or that the real one lacks, and can choose the wrong order."], "caution": "Some of these results are doubtful; see the notes after them.", "structure": {"cell": {"a": 4.052, "b": 2.979, "c": 5.414, "beta": 90.5}, "sites": [["Mn", "1a", 0, 0, 0], ["Mn", "1a", 0.2516, 0, 0.5003], ["Mn", "1b", 0.4935, 0.5, 0.8519], ["Co", "1b", 0.754, 0.5, 0.352], ["B", "1a", 0.4966, 0, 0.1486], ["B", "1a", 0.7571, 0, 0.6363], ["B", "1b", 0.2605, 0.5, 0.217], ["B", "1b", 0.9886, 0.5, 0.7064]], "relaxed_in": "r²SCAN", "starting_structure": "a calculated one from the Open Quantum Materials Database"}, "values": {"anisotropy_constant_MJ_per_m3": 0.088, "anisotropy_energy_meV_per_magnetic_atom": 0.009, "easy_axis": "b", "hard_axis": "[1 0 0.14]", "direction_is_clear_of_the_k_point_error": true, "anisotropy_field_T": 0.18, "magnetic_hardness_parameter": 0.28, "bound_on_the_energy_product_kJ_per_m3": 149, "spin_magnetisation_T": 1.2, "orbital_moments_μB": {"spins along b": {"Mn1": 0.019, "Mn2": 0.013, "Mn3": 0.016, "Co": 0.027}, "spins along [1 0 −4]": {"Mn1": 0.016, "Mn2": 0.008, "Mn3": 0.019, "Co": 0.022}}}, "ground_state": {"method": "r²SCAN", "program": "dft", "energy_above_hull_meV_per_atom": 38, "magnetic_order": "ferromagnetic"}, "notes_on_the_results": {"notes": ["Spin–orbit coupling is added to the collinear state by second variation. In r²SCAN the spin moments within atomic spheres are Mn1 2.28, Mn2 1.98, Mn3 2.15, Co 0.58, B1 −0.10, B2 −0.09, B3 −0.08, B4 −0.10 μB. The magnetic atoms are taken to be those of Mn1, Mn2, Mn3 and Co.", "The easiest direction is b. Spins along [1 0 −4] cost 0.0090 meV per magnetic atom more, and along [1 0 0.14], the hardest, 0.0487. The barrier between the first two is K = 0.088 MJ/m³, to within about 0.041 from the k-points and how they are summed.", "In meV per magnetic atom, the energy along [1 0 −4] less that along b is made of +0.0000 from spin–orbit coupling in second variation with smearing, +0.0000 from removing the smearing and +0.0090 from the dipolar fields between the atoms (without a sample's shape). Half the change in each element's spin–orbit energy is Mn −0.0031, Co +0.0028, B +0.0001. That splits what two elements cause together equally between them, and would add up to the first part if second order were exact.", "Orbital moments are means over a site's atoms, projected on orthogonalised (Löwdin) atomic orbitals, in second variation, and positive where parallel to the atom's spin.", "The elements' parts nearly cancel, so second variation may be far off a self-consistent result.", "The dipolar part is summed over the spin density of the run without spin–orbit coupling. It leaves out each atom's field on itself, taking an atom to be all the points that lie nearest to it. With touching spheres as the atoms, it would be +0.0092 meV per magnetic atom, in place of +0.0090.", "In its projected form, r²SCAN sees the spin density only along the direction that is being tested, so a tilt of the spins away from that direction has no exchange field. Symmetry lets the spins cant when they lie along some of these directions. The projected form leaves out the energy of that canting, which can exceed the whole anisotropy, and reverse its sign.", "The finest k-mesh has 4,608 points. The directions' energies are summed on it by tetrahedra, which have no smearing but converge more slowly with the k-mesh. The density, the spin and orbital moments and the elements' shares have a Gaussian smearing of 0.1 eV. The PAW data and the cutoff, of 561 eV, are the defaults of the DFT code."]}, "run_times": {"this_property": ["r²SCAN single point (8 atoms, 576 k-points, spin-polarised): 70 s on 4 vCPUs (Intel Xeon).", "NumPy and SciPy, dipolar sum over the spin density: 6 s on 4 vCPUs (Intel Xeon).", "r²SCAN single point with force-theorem magnetic anisotropy, continued from the converged state (8 atoms, 576 k-points, 4,608-point k-mesh for the non-self-consistent bands, spin-polarised): 11 min on 4 vCPUs (Intel Xeon).", "Together these used 47 vCPU-minutes."]}}